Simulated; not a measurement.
{"formula": "RbPuSnCl6", "space_group": "P312", "property": "magnetic ordering temperature, exchange couplings and magnons", "method": {"name": "r²SCAN+U (U = 1 eV on Pu) fit to collinear orders' energies, with a classical Monte Carlo", "program": "The DFT code and UppASD 6.0.2", "known_error": "Our tests had too few crystals with such spins to give its error."}, "notes": ["These values belong to the calculated collinear order, which may well not be the real one, and another order would have others.", "The couplings are from the energies of collinear orders, with the relaxed crystal held. 10 runs were made, in cells of up to 36 atoms. The k-meshes have 9 to 18 points. The order's distortion, which is averaged out of the structure, is left out of these runs too. It lowers the calculated order, so the model can understate that order's stability and its ordering temperature.", "The remaining notes are on the crystal's structure and ground state.", "With spin–orbit coupling a gap in r²SCAN+U is usually too narrow, so it needn't be nearer the real one than the gap without.", "r²SCAN+U can choose the wrong magnetic order, or give one to a crystal that really has none."], "caution": "Some of these results are doubtful; see the notes after them.", "values": {"curie_temperature_K": null}, "structure": {"cell": {"a": 7.368, "c": 6.865}, "sites": [["Rb", "1a", 0, 0, 0], ["Pu", "1d", "1/3", "2/3", 0.5], ["Sn", "1f", "2/3", "1/3", 0.5], ["Cl", "6l", 0.0108, 0.3739, 0.2773]], "relaxed_in": "r²SCAN+U (U = 1 eV on Pu)", "starting_structure": "a calculated one from the Alexandria database"}, "ground_state": {"method": "r²SCAN+U", "program": "dft", "energy_above_hull_meV_per_atom": 39, "magnetic_order": "ferromagnetic", "kind_of_order_is_decided_in_this_method": false}, "notes_on_the_results": {"notes": ["Because of the f moments of Pu, none of the figures below is given as a value.", "They are fitted to E = −Σ J e·e over pairs of unit vectors, so a positive J favours parallel spins. There are 2 couplings, out to 7.4 Å, which take in those of longer bonds. The fit misses the energies by 0.00 meV per spin, where those energies span 0.03 meV per spin. The spins are Pu 5.0 μB, by the orders' net moments. Spin–orbit coupling is left out, and the functional describes the f moments of Pu badly, so what follows may be far from the truth.", "No coupling reaches 0.01 meV, so its spins are as good as free, and there are no values.", "The remaining notes are on the crystal's structure and ground state.", "The ground state's moments on plutonium are the spins alone, without the orbital moments that spin–orbit coupling brings. The real moments on plutonium, and their order, may be quite different, or they may vanish.", "The magnetic order is undecided, since the lowest states are too close to rank with confidence.", "An order of the f orbitals strains the crystal by up to 0.7% and shifts atoms by up to 0.05 Å, which is averaged out in the structure that is given."]}, "run_times": {"this_property": ["r²SCAN+U single point, 6 runs (18 atoms, 18 k-points, spin-polarised): 4.0 to 6.7 min each on 4 vCPUs (Intel Xeon), summing to 32 min.", "r²SCAN+U single point, 4 runs (36 atoms, 9 k-points, spin-polarised): 82 s to 3.0 min each on 16 vCPUs (Intel Xeon), summing to 8.9 min.", "Together these used 4.5 vCPU-hours."]}}